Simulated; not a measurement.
{"formula": "ScTi2Pd3", "space_group": "Cmmm", "property": "Bader charges", "method": {"name": "r²SCAN, with Bader's analysis of the density", "program": "our DFT code", "known_error": "In our tests on over 100 crystals, our DFT code's and VASP's mean charges of an element differed by 0.01 e in the median, and by about 0.3 e at most, in perchlorates, where our DFT code's match a calculation with all the electrons."}, "notes": ["Sites are numbered by element in the order of the structure's list, and are given only where an element's atoms differ by 0.05 e or more.", "A Bader charge is not an oxidation state: in a salt it's usually smaller, and in an alloy it also counts how the atoms share the space.", "Our own script averages the atoms' charges, and gives any maximum of the density on a bond between two like atoms of a non-metal or metalloid to those atoms.", "Electrons between the atoms, as in an electride, count as an atom's unless the density has a maximum there.", "The remaining notes are on the crystal's structure and ground state.", "r²SCAN can give a metal moments that are too large, or that the real one lacks, and can choose the wrong order."], "values": {"mean_charges_e": {"Sc": 1.57, "Ti": 1.35, "Pd": -1.43}, "charges_of_unlike_sites_e": {"Ti1": 1.21, "Ti2": 1.51, "Ti3": 1.34, "Pd1": -1.37, "Pd2": -1.45}, "mean_basin_volumes_Å3": {"Sc": 11.0, "Ti": 10.8, "Pd": 22.2}}, "structure": {"cell": {"a": 4.38, "b": 13.194, "c": 6.86}, "sites": [["Sc", "4i", 0, 0.3406, 0], ["Ti", "2a", 0, 0, 0], ["Ti", "2d", 0, 0, 0.5], ["Ti", "4j", 0, 0.3257, 0.5], ["Pd", "4l", 0, 0.5, 0.2845], ["Pd", "8n", 0, 0.1592, 0.2609]], "relaxed_in": "r²SCAN", "starting_structure": "a calculated one from the Alexandria database"}, "ground_state": {"method": "r²SCAN", "program": "our DFT code", "energy_above_hull_meV_per_atom": 71, "magnetic_order": "ferrimagnetic"}, "run_times": {"this_property": ["Our DFT code, r²SCAN single point with Bader charges (12 atoms, 432 k-points, spin-polarised): 41 s on 16 vCPUs (AMD EPYC)."]}}